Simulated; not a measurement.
{"formula": "GaAs", "space_group": "F-43m", "property": "a dopant's or impurity's charge states, levels and formation energy", "of": {"defect": "interstitial Zn"}, "series": ["Guests between the atoms in GaAs (F-43m)", "Zn between the atoms in different crystals"], "results": {"r²SCAN": {"method": {"name": "r²SCAN supercell at one k-point, searched from several starting structures in PBEsol, with more supplied afterwards, corrected for its size, and set against HSE06's band edges, with the energies of the states that are stable or nearly so from a larger supercell of 128 atoms at four k-points", "program": "VASP 6.6.1 for the supercells and the alignment of the band edges, and our DFT code for the host's permittivities, gap in HSE06 and competing phases, with our own scripts for the search, the relaxations and the size correction", "known_error": "As it's run here, against 10 measured levels of interstitials (all in Si or Ge), this method was 0.08 eV off on average, or 7% of the gap (18% at worst), where guessing mid-gap is 27% off. Any that it didn't find in the gap (2) count as at its edge. That passed our mark. The tests of the method as it's run here weren't blind: the calculation, and our rules for which values count, were refined after results on those cases had been seen, though nothing was fitted to them. Formation energies were checked only for 8 interstitial 3d metals in Si, and were 0.43 eV (16%) from measured ones on average, and mostly too low.", "formation_energies": "They are VASP's, all lowered by 0.04 eV, which is our DFT code's difference from it on single points at a charge of +2, each with its own elements. That is because VASP's PAW files here are lighter."}, "values": {"host_band_gap_in_HSE06_eV": 1.36, "stable_charges": [2, 0], "transition_levels": [{"charges": "+2/0", "above_valence_band_eV": 0.7, "below_conduction_band_eV": 0.66}], "formation_energy_with_fermi_level_at_valence_band_top_eV": {"+2": 1.01, "+1": 1.86, "0": 2.41}, "formation_energy_with_fermi_level_in_mid_gap_eV": 2.37, "growth_for_these_energies": {"favours_the_defect": "most", "chemical_potentials_from_elements_at_0_K_eV": {"Zn": 0.0}, "in_equilibrium_with": ["elemental Zn"]}, "capture_of_a_carrier": {"check_of_the_relaxation_energy": {"method": "r²SCAN in VASP, on its own structures, corrected for each cell's size", "in_the_first_supercell_at_one_k_point_eV": 0.72, "in_128_atoms_with_four_k_points_eV": 0.75}, "charge_before": 1, "captures": "electron", "zero_phonon_line_eV": 0.8, "relaxation_energy_eV": 0.72, "mean_phonon_energy_meV": null, "huang_rhys_factor": null, "classical_barrier_to_nonradiative_capture_eV": null, "emission_peak_if_radiative_eV": null, "emission_width_at_300_K_eV": null}}, "bader_charges": {"method": "Bader's partition of r²SCAN's density in our DFT code, on VASP's structures and spins, in units of e. They are usually much smaller than formal charges.", "by_the_cell's_charge": {"+2": {"guest": 0.68, "nearest_neighbours": [{"element": "Ga", "count": 6, "mean_charge": 0.76, "in_the_perfect_crystal": 0.77}, {"element": "As", "count": 4, "mean_charge": -0.82, "in_the_perfect_crystal": -0.77}]}, "0": {"guest": 0.52, "nearest_neighbours": [{"element": "Ga", "count": 1, "mean_charge": 0.32, "in_the_perfect_crystal": 0.77}, {"element": "As", "count": 4, "mean_charge": -0.77, "in_the_perfect_crystal": -0.77}]}}}, "second_code": {"method": "Our DFT code repeated the stable states in r²SCAN as single points on VASP's structures and spins, with its own PAW files and its own energies of the elements. It then searched each for a lower electronic state, with the spin free and the atoms held. The structures, the band edges, any change in a larger supercell and any hydrogen-like estimate are taken from the first calculation, so those aren't checked.", "levels_above_valence_band": {"(+2/0)": {"VASP_eV": 0.7, "dft_eV": 0.72, "difference_as_percent_of_the_gap": 1.5}}, "formation_energy_from_the_elements_in_mid_gap": {"VASP_eV": 2.41, "dft_eV": 2.37, "difference_as_percent": -1.7}, "search_by_charge": {"+2": "It found no state more than 0.05 eV lower.", "0": "It found no state more than 0.05 eV lower."}}, "g0w0": {"method": "Our DFT code ran G₀W₀ from r²SCAN, without spin–orbit coupling, on the host's own cell, with a k-mesh of 4×4×4, and on the defect's closed shells, with the supercell's 54 sites and one k-point. A closed shell's quasiparticle gives the level with the atoms held, and our own code corrects that for the cell's size, taking its charge as a point. VASP's energy of the relaxation that follows is added where an electron leaves, and subtracted where one arrives. A level that takes several electrons at once is the mean of its steps. These levels weren't converged in the cell's size or checked against measurements, and a d or f level can depend strongly on the functional from which G₀W₀ starts.", "host's_gap_eV": 1.41, "levels": {"(+2/0)": {"r²SCAN's_level_as_percent_of_HSE06's_gap": 52, "G₀W₀'s_level_above_its_valence_band_eV": 0.82, "as_percent_of_its_gap": 58, "steps": [{"from_charge": 2, "to_charge": 1, "G₀W₀'s_level_with_the_atoms_held_eV": 1.01, "r²SCAN's_relaxation_energy_eV": 0.07, "change_in_a_larger_supercell_eV": 0.06}, {"from_charge": 0, "to_charge": 1, "G₀W₀'s_level_with_the_atoms_held_eV": 0.23, "r²SCAN's_relaxation_energy_eV": 0.45, "change_in_a_larger_supercell_eV": -0.05, "doubt": "The guest has a host atom's site at a charge of 0 but not at +1, so this relaxation energy includes that rearrangement."}]}}}}, "HSE06": {"method": {"name": "HSE06 supercell at one k-point, with the atoms relaxed from where r²SCAN left them after a search in PBEsol, and from the structures that were supplied afterwards, and corrected for its size, with r²SCAN's changes of energy in a larger supercell of 128 atoms at four k-points", "program": "Our DFT code, after the semilocal runs in VASP 6.6.1, with our own scripts for the search, the relaxations and the size correction", "known_error": "As it's run here, against 9 measured levels of interstitials (all in Si or Ge), this method was 0.13 eV off on average, or 12% of the gap (28% at worst), where guessing mid-gap is 26% off. Any that it didn't find in the gap (2) count as at its edge. That missed our pass mark, since it lacked over a fifth of the levels. It gave no value for 1 more. The tests of the method as it's run here weren't blind: the calculation, and our rules for which values count, were refined after results on those cases had been seen, though nothing was fitted to them."}, "values": {"host_band_gap_eV": 1.36, "stable_charges": [2, 0], "transition_levels": [{"charges": "+2/0", "above_valence_band_eV": 0.8, "below_conduction_band_eV": 0.55}]}, "second_code": {"method": "For a random sample, VASP repeated this study in HSE06 with its own PAW files, from the same structures of r²SCAN's and those that were supplied, which it relaxed. It shares the host's gap, the step from the supercell's k-point to the valence-band top, the permittivity and r²SCAN's changes in a larger supercell. It tried only the spins that those structures had, and made no search for a lower state.", "levels_above_valence_band": {"(+2/0)": {"dft_eV": 0.8, "VASP_eV": 0.8, "difference_as_percent_of_the_gap": 0.1}}, "formation_energy_from_the_elements_in_mid_gap": {"dft_eV": 2.23, "VASP_eV": 2.22, "difference_as_percent": -0.3}}}, "DD-RSH-CAM": {"method": {"name": "DD-RSH-CAM supercell at one k-point, with the atoms relaxed from where r²SCAN left them after a search in PBEsol, and from the structures that were supplied afterwards, and corrected for its size, with r²SCAN's changes of energy in a larger supercell of 128 atoms at four k-points", "program": "Our DFT code, after the semilocal runs in VASP 6.6.1, with our own scripts for the search, the relaxations and the size correction", "known_error": "As it's run here, against 9 measured levels of interstitials (all in Si or Ge), this method was 0.23 eV off on average, or 20% of the gap (54% at worst), and mostly too high, where guessing mid-gap is 26% off. Any that it didn't find in the gap (2) count as at its edge. That missed our pass mark, since it lacked over a fifth of the levels. It gave no value for 1 more. The tests of the method as it's run here weren't blind: the calculation, and our rules for which values count, were refined after results on those cases had been seen, though nothing was fitted to them."}, "values": {"host_band_gap_eV": 1.57, "stable_charges": [2, 0], "transition_levels": [{"charges": "+2/0", "above_valence_band_eV": 0.9, "below_conduction_band_eV": 0.68}]}, "second_code": {"method": "For a random sample, VASP repeated this study in DD-RSH-CAM with its own PAW files, from the same structures of r²SCAN's and those that were supplied, which it relaxed. It shares the host's gap, the step from the supercell's k-point to the valence-band top, the permittivity and r²SCAN's changes in a larger supercell. It tried only the spins that those structures had, and made no search for a lower state."}}}, "agreement": "The functionals r²SCAN, HSE06 and DD-RSH-CAM agree that this defect can turn positive (a donor level), and that it is stable at a charge of +2 and 0. A level counts here however deep it is, and needn't dope the crystal. The one level that can be compared is (+2/0): r²SCAN, HSE06 and DD-RSH-CAM put it 51%, 59% and 57% of the way up their gaps, and differ by 8% of the gap. These results aren't independent: they share the structures that were supplied, the hybrids otherwise start from r²SCAN's structures and spins, or from each other's, and try no other charge, and r²SCAN takes HSE06's band edges.", "formation_energy_from_the_elements_in_mid_gap": {"about": "The guest comes from its element at 0 K, and any atom that it replaces returns to its own, so no compound limits their chemical potentials. The Fermi level is in the middle of HSE06's gap, and each method has its own lowest charge there. The elements have r²SCAN's structures and magnetic orders in each method, but for weak moments and moves worth under 0.05 eV, and any change that r²SCAN found in a larger supercell is added in each. Unless it's noted otherwise, the r²SCAN and rev-vdW-DF2 values are VASP's, shifted by our DFT code's difference from it on single points in r²SCAN. The HSE06 value comes from the same code and supercells as its levels, with no dispersion forces. The rev-vdW-DF2 value comes from single points in VASP on r²SCAN's structures and spins, at each charge within 0.5 eV of the lowest in r²SCAN. HSE06's and rev-vdW-DF2's formation energies haven't been checked against measurements. The charge in mid-gap is +2 in r²SCAN, +2 in HSE06, 0 in rev-vdW-DF2.", "r²SCAN": {"program": "VASP, shifted towards our DFT code", "charge": 2, "energy_eV": 2.37}, "HSE06": {"program": "our DFT code", "charge": 2, "energy_eV": 2.23, "by_charge_with_fermi_level_at_valence_band_top_eV": {"+2": 0.87, "0": 2.48}}, "rev-vdW-DF2": {"program": "VASP, shifted towards our DFT code", "charge": 0, "energy_eV": 2.12}, "agreement": {"on_the_sign": "they agree", "spread_eV": 0.25, "spread_as_percent_of_the_mean_size": 11}}, "explaining_quantities": {"about": "These are for the first supercell, and the charges that came out stable, except those whose energy is only an estimate. Each functional relaxes from the last one's structure, and stops once it's predicted to gain under 8 meV more (16 in r²SCAN, after its first step), so distances may be a few hundredths of an Å off its own minimum, or still the last one's. One k-point can split bonds that should be equal, by as much as 6% for a soft centre in a narrow gap, and so a splitting of that size doesn't show a real distortion. A guest's move off its site may be false too. Orbitals are Kohn–Sham ones at the supercell's one k-point, which misses the band edges, and count from that functional's own valence-band top with no correction for the cell's charge, so they aren't transition levels. The nearest atoms needn't all be bonded.", "host_band_edges_on_r²SCAN's_structure_with_the_mean_potentials_aligned": {"r²SCAN": {"valence_band_top_eV": 0.0, "conduction_band_bottom_eV": 0.93}, "HSE06": {"valence_band_top_eV": -0.17, "conduction_band_bottom_eV": 1.19}}, "host_static_permittivity_in_r²SCAN_principal_values": [13.6, 13.6, 13.6], "r²SCAN": {"moments_and_shares": "within VASP's atomic spheres", "by_charge": {"+2": {"no_atom_moved_in_this_functional": true, "nearest_atoms_Å": {"As": [2.51, 2.51, 2.51, 2.51], "Ga": [2.86, 2.91, 2.93, 2.93, 2.95, 2.96]}, "largest_move_of_a_host_atom_Å": 0.15, "the_cell's_moment_μB": 0, "highest_filled_orbital": {"eV": -0.19, "percent_on_the_guest": 0}, "lowest_empty_orbital": {"eV": 0.95, "percent_on_the_guest": 25}}, "0": {"nearest_atoms_Å": {"As": [2.32, 2.55, 2.56, 2.57], "Ga": [2.49]}, "largest_move_of_a_host_atom_Å": 2.25, "the_cell's_moment_μB": 0, "highest_filled_orbital": {"eV": 0.16, "percent_on_the_guest": 3}, "lowest_empty_orbital": {"eV": 1.77, "percent_on_the_guest": 2}}}}, "HSE06": {"moments_and_shares": "Hirshfeld's and Voronoi's, in our DFT code", "by_charge": {"+2": {"nearest_atoms_Å": {"As": [2.5, 2.51, 2.51, 2.51], "Ga": [2.88, 2.92, 2.93, 2.93, 2.95, 2.96]}, "largest_move_of_a_host_atom_Å": 0.14, "the_cell's_moment_μB": 0, "highest_filled_orbital": {"eV": -0.25, "percent_on_the_guest": 0}, "lowest_empty_orbital": {"eV": 1.39, "percent_on_the_guest": 20}}, "0": {"nearest_atoms_Å": {"As": [2.33, 2.56, 2.57, 2.57], "Ga": [2.51]}, "largest_move_of_a_host_atom_Å": 2.25, "the_cell's_moment_μB": 0, "highest_filled_orbital": {"eV": 0.25, "percent_on_the_guest": 3}, "lowest_empty_orbital": {"eV": 2.2, "percent_on_the_guest": 2}}}}, "DD-RSH-CAM": {"moments_and_shares": "Hirshfeld's and Voronoi's, in our DFT code", "by_charge": {"+2": {"nearest_atoms_Å": {"As": [2.51, 2.51, 2.51, 2.52], "Ga": [2.89, 2.92, 2.93, 2.94, 2.95, 2.97]}, "largest_move_of_a_host_atom_Å": 0.15, "the_cell's_moment_μB": 0, "highest_filled_orbital": {"eV": -0.24, "percent_on_the_guest": 0}, "lowest_empty_orbital": {"eV": 1.49, "percent_on_the_guest": 20}}, "0": {"nearest_atoms_Å": {"As": [2.34, 2.57, 2.58, 2.58], "Ga": [2.52]}, "largest_move_of_a_host_atom_Å": 2.25, "the_cell's_moment_μB": 0, "highest_filled_orbital": {"eV": 0.31, "percent_on_the_guest": 2}, "lowest_empty_orbital": {"eV": 2.28, "percent_on_the_guest": 2}}}}}, "structure": {"host": {"relaxed_in": "r²SCAN", "relaxed_by": "our DFT code", "cell": {"a": 5.668}, "sites": [["Ga", "4a", 0, 0, 0], ["As", "4c", 0.25, 0.25, 0.25]], "starting_structure": "a measured one from the Crystallography Open Database"}, "defect_in_r²SCAN": {"supercell_vectors_Å": [[-8.502, 0.0, 8.502], [0.0, 8.502, 8.502], [-8.502, 8.502, 0.0]], "the_16_nearest_atoms_from_the_guest_by_charge_Å": {"+2": [["As", 1.48, -1.41, 1.45], ["As", -1.44, 1.48, 1.43], ["As", -1.46, -1.4, -1.48], ["As", 1.43, 1.47, -1.45], ["Ga", 0.01, -2.86, -0.02], ["Ga", 0.02, 0.05, 2.91], ["Ga", -2.92, 0.05, -0.03], ["Ga", 2.93, 0.05, 0.0], ["Ga", -0.02, 0.05, -2.95], ["Ga", 0.0, 2.96, -0.02], ["As", -1.42, -4.2, 1.41], ["As", 1.44, -4.21, -1.45], ["As", -1.42, -1.39, 4.25], ["As", -4.26, -1.38, 1.41], ["As", 4.27, -1.39, -1.44], ["As", 1.43, -1.38, -4.29]], "0": [["As", -1.34, 1.35, -1.34], ["Ga", 1.43, -1.44, 1.43], ["As", 1.54, 1.32, 1.54], ["As", 1.56, -1.55, -1.32], ["As", -1.32, -1.55, 1.57], ["Ga", -2.7, -0.13, -2.7], ["Ga", 0.13, 2.71, -2.69], ["Ga", -2.7, 2.71, 0.13], ["Ga", -2.69, -2.97, 0.15], ["Ga", 0.14, -2.97, -2.69], ["Ga", 2.98, 2.7, 0.14], ["Ga", 0.14, 2.7, 2.98], ["Ga", -2.7, -0.13, 2.99], ["Ga", 2.99, -0.13, -2.7], ["Ga", 3.02, -0.07, 3.03], ["Ga", 3.03, -3.03, 0.07]]}}}, "notes": {"on all the methods": ["Charges from +2 to −2 were calculated, in a supercell of 54 atoms whose images lie 12.0 Å apart. There, at one mean-value k-point, away from Γ, VASP relaxed 55 defect structures with PBEsol, and then, with r²SCAN, the best at each charge that the defect held. A relaxation stops, often at its first step in the second functional, once it is predicted to gain under 4 meV more in the first or 8 meV in the second (16 after its first step), and that gain is counted. One that runs out of steps may have up to 50 meV left. The size correction (after Kumagai and Oba) uses a static permittivity of 13.6. Of the structures in PBEsol, 36 began from random places, at charges of +2, +1 and 0. Where PBEsol left other forms near the best there, the lowest few were relaxed in r²SCAN too. Last, five in PBEsol began from the best structure of a nearby charge. That stage found no clearly lower state that is counted. After all that, one more structure was supplied, since other runs of ours suggested a lower state or a further stable charge. At 0 there was one that we had reached by relaxations, at this charge or others, from a structure that a separate search of ours by DFT had found for the same defect in another supercell. That one was relaxed in r²SCAN in the first supercell and, if it was sound there, in the larger one, which decides. That lowered r²SCAN's own state by 0.54 eV at 0. Each form that we had reached so was also tried in PBEsol at any nearby charge where it seemed promising, and only the best were supplied.", "But for what was supplied, only its likeliest places and some random ones were calculated, so a lower one may have been missed.", "A guest that takes a host atom's site, and leaves that atom between the others, can count as this defect too, but the search often misses such forms. The values aren't compared with those of the two as separate defects, which may cost less.", "At a charge of 0 it has in effect taken one Ga's site in the first supercell, so the atom without a site is the host's.", "Only the nearest neighbours are listed, so longer bonds may be left out.", "Every value leaves out spin–orbit coupling, which in r²SCAN narrows the host's gap by 0.11 eV (11%).", "The host was relaxed with its symmetry kept. On a coarser k-mesh that both codes took, VASP's gap with the supercell's PAW files differs from our DFT code's in HSE06 by −0.016 eV (−1.2%), and in DD-RSH-CAM by −0.075 eV (−4.7%). The conduction-band bottom is set by our DFT code's gap, so depths below it from VASP's cells would change by as much against VASP's own.", "DD-RSH-CAM's share of exact exchange comes from the electronic permittivity in r²SCAN, and wasn't made self-consistent. Fitted to the screening in the random-phase approximation on r²SCAN's bands, its inverse range is 1.20 Å⁻¹.", "The search can still miss a lower structure. In 91 settled defects of a random sample, twelve further random starting structures at each charge that they held lowered the least energy at some Fermi level by over 0.1 eV in 11, in r²SCAN's first supercell. The median of those falls was 0.4 eV (17% of the gap), and the largest 1.9 eV. Counting unstable charges too, 27 of 424 states fell by over 0.1 eV. This record's values include no such further random structures.", "To scale any error here, 0.1 eV is 7.4% of this crystal's gap in HSE06. The tests and other runs of ours that the methods' notes cite mostly used earlier builds of the programs."], "on r²SCAN": ["Aligned by the mean electrostatic potential, HSE06's valence-band top lies 0.17 eV below r²SCAN's, and its conduction-band bottom 0.25 eV above r²SCAN's, whose gap is 0.93 eV with the supercell's settings. Unless it is said below, a deep level stays put while those edges move, so its depth changes by that edge's shift.", "With r²SCAN, VASP also relaxed the states that are stable or nearly so in a larger supercell, of 128 atoms whose images lie 16.0 Å apart, and corrected them likewise. That changed their energies by −0.03 eV at +2, +0.03 eV at +1, −0.01 eV at +1 with the electron trapped and −0.01 eV at 0. In that cell they and the perfect crystal were last relaxed with four k-points in place of one, which by itself changed their energies by up to 0.02 eV, except that a state with a trapped or a widely spread carrier kept one, and takes that change from a state without it. The results include those changes, while the structures and the relaxation that follows a capture are the first cell's. Any other charge takes the change of the nearest one that was repeated without a trapped carrier. Counting from the valence-band top, the first cell alone gave (+2/0) at 0.69 eV.", "The level (+2/0) takes more than one electron at once (negative U), and there the charge +1 lies 0.14 eV higher.", "At a charge of +2, it has 4 As at 2.51 Å and 6 Ga at 2.86 to 2.96 Å. At a charge of 0, it has 4 As at 2.32 to 2.57 Å and 1 Ga at 2.49 Å, and one Ga atom has moved 2.2 Å away from it.", "At a charge of +1 the defect can capture an electron from the conduction-band bottom, which frees 0.80 eV. The atoms then rearrange, by 28.3 amu^½ Å in mass-weighted distance, and give 0.72 eV to phonons, so the emission peaks at 0.08 eV. Of that relaxation, 0.02 eV is the correction for the cell's size, mostly for the ions' polarisation beyond it. The motion and its forces are only those within the cell. An atom moves by 1.5 Å or more, even to the nearest copy of the final structure. Any error in HSE06's gap passes into these energies. So this capture's relaxation may include a step from one well to another, which one pair of parabolas doesn't describe, and no phonon energy, Huang–Rhys factor, barrier or width is given. This capture is at the level (+1/0), 0.56 eV above the valence-band top and 0.80 eV below the conduction-band bottom. That isn't among the levels above, since the state at a charge of +1 misses being stable by 0.14 eV where it comes nearest. In that state, with one unpaired electron and 41% of the atoms' spin on one Zn and one Ga, it has 4 As at 2.52 Å and 6 Ga at 2.87 to 2.91 Å. By these energies so much of what the capture frees goes to phonons that it would hardly give light, so its peak is only for information. In our tests of an earlier version of this method in GaN, emission peaks were 0.15 to 0.9 eV too low, or 4 to 26% of its gap. The guest has a host atom's site at a charge of 0 but not at +1, so the zero-phonon line and any relaxation energy include that rearrangement, which a capture may not bring about.", "With the Fermi level at the valence-band top, the formation energy is 5.19 eV at a charge of −1 and 7.66 eV at −2. By these runs those charges are never stable, and in a larger cell the defect may not keep them.", "The chemical potentials rest on energies at 0 K in r²SCAN, by our DFT code, of the elements, the host and any competing phases, each relaxed within its symmetry and searched for lower magnetic states in small cells. Those phases were picked from lists of known and predicted crystals by earlier calculations and learned potentials' estimates, so one may have been missed. Unmeasured cells that seem to be only the host with a little of the guest weren't counted."], "on HSE06": ["Our DFT code then relaxed the perfect cell and seven of the defect's structures in HSE06, on the same lattice. The perfect cell's atoms hardly moved. The valence-band top is the perfect cell's highest level, moved by HSE06's step from its k-point to the true top, and the gap of 1.4 eV is HSE06's by our DFT code.", "At each structure's end our DFT code searched for a lower electronic state, with the net spin free. The atoms were held in that search, so it can miss a state that is lower only once they have moved. For the states that count it found none more than 0.03 eV lower.", "Last, this hybrid relaxed the defect straight from each supplied structure. At 0 that gave the state that counts, whose gain on relaxing is from there.", "With r²SCAN, VASP also relaxed the states that are stable or nearly so in a larger supercell, of 128 atoms whose images lie 16.0 Å apart, and corrected them likewise. That changed their energies by −0.03 eV at +2, +0.03 eV at +1 and −0.01 eV at 0. In that cell they and the perfect crystal were last relaxed with four k-points in place of one, which by itself changed their energies by up to 0.02 eV, except that a state with a trapped or a widely spread carrier kept one, and takes that change from a state without it. HSE06 wasn't run in that cell, and its energies at those charges are given the same changes. Any other charge takes the change of the nearest one that was repeated without a trapped carrier. Where its own electron is spread and not trapped, that state takes the change of the one without it.", "As the Fermi level rises through the gap, the defect's charge goes from +2 to 0. (+2/0) lies 0.80 eV above the valence-band top and 0.55 eV below the conduction-band bottom. It takes more than one electron at once (negative U), and there the charge +1 lies 0.17 eV higher. No negative state was found to be stable in the gap.", "Counting from the valence-band top, the study from r²SCAN's energies, in the same gap, has (+2/0) at 0.70 eV.", "At a charge of +2, it has 4 As at 2.51 Å and 6 Ga at 2.88 to 2.96 Å. At a charge of 0, it has 4 As at 2.33 to 2.57 Å and 1 Ga at 2.51 Å, and one Ga atom has moved 2.2 Å away from it.", "The defect's own relaxation in HSE06 gained 0.01 eV at +2, 0.04 eV at +1, 0.01 eV at 0, 0.01 eV at −1 and 0.01 eV at −2.", "The following capture's numbers are only for information, and aren't settled, since one of its two states isn't counted as stable. At a charge of +1 the defect can capture an electron from the conduction-band bottom, which frees 0.72 eV. The atoms then rearrange, by 28.3 amu^½ Å in mass-weighted distance, and give 0.79 eV to phonons, which is more than that, so it gives off no light. Of that relaxation, 0.02 eV is the correction for the cell's size, mostly for the ions' polarisation beyond it. The motion and its forces are only those within the cell. An atom moves by 1.5 Å or more, even to the nearest copy of the final structure. Any error in HSE06's gap passes into these energies. So this capture's relaxation may include a step from one well to another, which one pair of parabolas doesn't describe, and no phonon energy, Huang–Rhys factor, barrier or width is given. This capture is at the level (+1/0), 0.64 eV above the valence-band top and 0.72 eV below the conduction-band bottom. That isn't among the levels above, since the state at a charge of +1 misses being stable by 0.17 eV where it comes nearest. In that state, with one unpaired electron and 39% of the atoms' spin on one Zn and two Ga, it has 4 As at 2.52 Å and 6 Ga at 2.89 to 2.91 Å. The guest has a host atom's site at a charge of 0 but not at +1, so the zero-phonon line and any relaxation energy include that rearrangement, which a capture may not bring about."], "on DD-RSH-CAM": ["Our DFT code then relaxed the perfect cell and seven of the defect's structures in DD-RSH-CAM, on the same lattice. The perfect cell's atoms hardly moved. The valence-band top is the perfect cell's highest level, moved by DD-RSH-CAM's step from its k-point to the true top, and the gap of 1.6 eV is DD-RSH-CAM's by our DFT code. DD-RSH-CAM's share of exact exchange falls from 100% at short range to 9% at long range, which is the inverse of the crystal's electronic permittivity, and is half way between at 0.4 Å.", "At each structure's end our DFT code searched for a lower electronic state, with the net spin free. The atoms were held in that search, so it can miss a state that is lower only once they have moved. For the states that count it found none more than 0.03 eV lower.", "Last, this hybrid relaxed the defect straight from each supplied structure. At 0 that gave the state that counts, whose gain on relaxing is from there.", "With r²SCAN, VASP also relaxed the states that are stable or nearly so in a larger supercell, of 128 atoms whose images lie 16.0 Å apart, and corrected them likewise. That changed their energies by −0.03 eV at +2, +0.03 eV at +1 and −0.01 eV at 0. In that cell they and the perfect crystal were last relaxed with four k-points in place of one, which by itself changed their energies by up to 0.02 eV, except that a state with a trapped or a widely spread carrier kept one, and takes that change from a state without it. DD-RSH-CAM wasn't run in that cell, and its energies at those charges are given the same changes. Any other charge takes the change of the nearest one that was repeated without a trapped carrier. Where its own electron is spread and not trapped, that state takes the change of the one without it.", "As the Fermi level rises through the gap, the defect's charge goes from +2 to 0. (+2/0) lies 0.90 eV above the valence-band top and 0.68 eV below the conduction-band bottom. It takes more than one electron at once (negative U), and there the charge +1 lies 0.15 eV higher. No negative state was found to be stable in the gap.", "Counting from the valence-band top, the study from r²SCAN's energies, in HSE06's gap of 1.4 eV, has (+2/0) at 0.70 eV. That puts (+2/0) 0.66 eV below HSE06's conduction-band bottom.", "At a charge of +2, it has 4 As at 2.51 Å and 6 Ga at 2.89 to 2.97 Å. At a charge of 0, it has 4 As at 2.34 to 2.58 Å and 1 Ga at 2.52 Å, and one Ga atom has moved 2.2 Å away from it.", "The defect's own relaxation in DD-RSH-CAM gained 0.01 eV at +2, 0.04 eV at +1, 0.02 eV at 0, 0.01 eV at −1 and 0.02 eV at −2.", "The following capture's numbers are only for information, and aren't settled, since one of its two states isn't counted as stable. At a charge of +1 the defect can capture an electron from the conduction-band bottom, which frees 0.83 eV. The atoms then rearrange, by 28.3 amu^½ Å in mass-weighted distance, and give 0.74 eV to phonons, so the emission peaks at 0.08 eV. Of that relaxation, 0.02 eV is the correction for the cell's size, mostly for the ions' polarisation beyond it. The motion and its forces are only those within the cell. An atom moves by 1.5 Å or more, even to the nearest copy of the final structure. Any error in DD-RSH-CAM's gap passes into these energies. So this capture's relaxation may include a step from one well to another, which one pair of parabolas doesn't describe, and no phonon energy, Huang–Rhys factor, barrier or width is given. This capture is at the level (+1/0), 0.75 eV above the valence-band top and 0.83 eV below the conduction-band bottom. That isn't among the levels above, since the state at a charge of +1 misses being stable by 0.15 eV where it comes nearest. In that state, with one unpaired electron and 38% of the atoms' spin on one Zn and two Ga, it has 4 As at 2.53 Å and 6 Ga at 2.89 to 2.91 Å. The guest has a host atom's site at a charge of 0 but not at +1, so the zero-phonon line and any relaxation energy include that rearrangement, which a capture may not bring about."]}, "run_times": ["HSE06 single point, with a search for lower states, in our DFT code (54 atoms): 153 s on 8 vCPUs (AMD EPYC).", "HSE06 relaxation, with a search for lower states, in our DFT code (54 atoms): 97 s on 8 vCPUs (AMD EPYC).", "HSE06 band edges of the host in our DFT code (2 atoms): 4 s on 16 vCPUs (AMD EPYC).", "HSE06 relaxation, with a search for lower states, in our DFT code, 6 runs (55 atoms): 12 to 16 s each on one H200.", "DD-RSH-CAM single point, with a search for lower states, in our DFT code (54 atoms): 197 s on 8 vCPUs (AMD EPYC).", "DD-RSH-CAM relaxation, with a search for lower states, in our DFT code (54 atoms): 93 s on 8 vCPUs (AMD EPYC).", "DD-RSH-CAM band edges of the host in our DFT code (2 atoms): 6 s on 16 vCPUs (AMD EPYC).", "DD-RSH-CAM relaxation, with a search for lower states, in our DFT code, 6 runs (55 atoms): 17 to 22 s each on one H200.", "HSE06 relaxation, with a search for lower states, in our DFT code, 2 runs (55 atoms): 13 s each on one H100.", "HSE06 single point, with a search for lower states, in our DFT code (55 atoms): 9 s on one H100.", "DD-RSH-CAM relaxation, with a search for lower states, in our DFT code, 2 runs (55 atoms): 18 to 19 s each on one H100.", "DD-RSH-CAM single point, with a search for lower states, in our DFT code (55 atoms): 11 s on one H100.", "HSE06 single point of a reference in our DFT code (2 atoms): 15 s on 8 vCPUs (AMD EPYC).", "r²SCAN single point, with a search for lower states, in our DFT code, 3 runs (54 to 55 atoms): 32 to 108 s each on 8 vCPUs (AMD EPYC, AMD EPYC 9755, Intel Xeon).", "r²SCAN single point of a reference in our DFT code (2 atoms): 4 s on 8 vCPUs (AMD EPYC).", "G₀W₀ of the host in our DFT code (2 atoms): 6 s on 16 vCPUs (AMD EPYC).", "G₀W₀ of a doped supercell in our DFT code, 2 runs (55 atoms): 56 to 103 s each on 16 vCPUs (AMD EPYC, AMD EPYC 9755)."]}